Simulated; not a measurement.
{"formula": "Sr2In3Ga", "space_group": "Cm", "property": "plasma frequency and Fermi velocity", "method": {"name": "r²SCAN", "program": "The DFT code and BoltzTraP2 26.3.1", "known_error": "In our tests on 28 metals, its plasma frequencies missed the measured ones by 13% in the median and were mostly too high, most of all in the magnets Fe and FeSn, at 1.7 and 2.6 times the measured."}, "notes": ["BoltzTraP2 interpolated the bands from 2461 irreducible k-points. The sums over the Fermi surface are at 300 K, without spin–orbit coupling. The plasma frequency is Drude's, unscreened. All electrons are taken to have one mean free path λ, which isn't calculated. Correlations that make electrons heavier are left out."], "values": {"plasma_frequency_eV": 2.77, "rms_fermi_velocity_1e5_m_per_s": 5.74, "resistivity_times_mean_free_path_1e-16_ohm_m2": 39.5, "lowest_plasma_frequency_eV": 2.31, "highest_plasma_frequency_eV": 3.31, "resistivity_times_mean_free_path_along_best_axis_1e-16_ohm_m2": 28.8, "resistivity_times_mean_free_path_along_worst_axis_1e-16_ohm_m2": 55.2}, "structure": {"cell": {"a": 11.635, "b": 5.027, "c": 8.097, "beta": 134.13}, "sites": [["Sr", "2a", 0, 0, 0], ["Sr", "2a", 0.0876, 0, 0.5866], ["In", "2a", 0.3754, 0, 0.1883], ["In", "2a", 0.3937, 0, 0.59], ["In", "2a", 0.7064, 0, 0.3885], ["Ga", "2a", 0.7078, 0, 0.0268]], "relaxed_in": "r²SCAN", "starting_structure": "a calculated one from the Alexandria database"}, "ground_state": {"method": "r²SCAN", "program": "dft", "energy_above_hull_meV_per_atom": 46, "magnetic_order": "none"}, "notes_on_the_results": {"notes": ["The plasma frequency is 3.31 eV along b, 2.60 at 6° from the normal to the bc plane and 2.31 at 6° from c, with a root mean square of 2.77. On their own k-mesh, these sums have 0.25 states per eV and atom at the Fermi level.", "The resistivity times λ is 28.8 × 10⁻¹⁶ Ω m² along b, 43.4 at 5° from the normal to the bc plane and 55.2 at 5° from c, with a harmonic mean of 39.5."]}, "run_times": {"this_property": ["r²SCAN single point with band energies, 7 runs (6 atoms, 256 k-points): from 11 s (bands at 320 k-points) to 47 s (bands at 2,461 k-points) on 16 vCPUs (AMD EPYC), summing to 2.5 min.", "BoltzTraP2, band interpolation and Boltzmann transport, 4 runs (6 atoms, 4 bands): from 3 s (140 irreducible k-points) to 30 s (2,461 irreducible k-points) on 4 vCPUs (AMD EPYC), summing to 41 s.", "Together these used 42 vCPU-minutes."]}}